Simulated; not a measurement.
{"formula": "NiPdF6", "space_group": "R-3", "property": "surface energy and band edges", "of": {"face": "(0 0 0 1)", "termination": "half a plane of Ni, with 3 F at 1.14 Å beneath it as cut"}, "method": {"name": "r²SCAN+U (U = 2.4 eV on Ni) on a slab, with HSE06 for the band edges that are marked so", "program": "dft", "known_error": "Magnets with a gap are untested, and on ten faces of other crystals ionisation energies were on average 0.8 eV too low in r²SCAN and 0.4 eV off in HSE06, and up to 1.7 and 1.1 too low. No slab in those tests had a U."}, "notes": ["The slab was started in the crystal's magnetic order, and no other was tried at the face.", "The band edges are the crystal's own, and leave out the face's states in the gap.", "The moments are sizes, for each element's outermost atoms, however deep those lie. Each is within a sphere whose radius is about 0.4 of its atom's shortest bond, so a change in that bond at the face changes the value by that alone.", "The cut leaves half of one plane on each side, and a face that ends in a whole plane can have very different values.", "The cut breaks 14.4 Ni–F (1.99 Å) bonds per nm², for the two new faces together.", "With a U, the d or f electrons at a face may have several states, and no other was sought.", "The slab is bare and stoichiometric. A learned potential (PET-OMat) chose its cut and starting positions, from which r²SCAN+U relaxed it, with its middle held. A reconstruction may have been missed.", "The remaining notes are on the crystal's structure and ground state.", "In our tests on five chlorides and bromides, the gap in r²SCAN with a U was up to 1.5 eV too narrow. We have tested no fluoride, whose gap may be several eV too narrow.", "r²SCAN+U can choose the wrong magnetic order, or give one to a crystal that really has none."], "caution": "Some of these results are doubtful; see the notes after them.", "values": {"surface_energy_J_per_m2": 0.74, "ionisation_energy_eV": 10.46, "electron_affinity_eV": 8.33, "ionisation_energy_hse06_eV": 11.37, "electron_affinity_hse06_eV": 8.01, "gap_at_face_eV": 1.02, "filled_surface_states_above_valence_top_eV": 1.12, "tensile_surface_stress_averaged_over_directions_N_per_m": -1.5, "outer_atoms_move_out_from_slab_middle_A": {"Ni": -2.09}, "moment_within_spheres_of_topmost_atoms_μB": {"Ni": 1.73}, "their_moment_within_spheres_in_the_crystal_μB": {"Ni": 1.73}}, "structure": {"cell": {"a": 4.897, "c": 13.543}, "sites": [["Ni", "3a", 0, 0, 0], ["Pd", "3b", 0, 0, 0.5], ["F", "18f", -0.0077, 0.3449, 0.751]], "relaxed_in": "r²SCAN+U (U = 2.4 eV on Ni)", "starting_structure": "a calculated one from the Materials Cloud three-dimensional crystals database, as copied in the data set Massive Atomic Diversity", "slab": {"atoms": 80, "thickness_A": 22.6, "surface_cell": {"a": 4.9, "b": 8.48, "gamma": 90.0}}}, "ground_state": {"method": "r²SCAN+U", "program": "dft", "energy_above_hull_meV_per_atom": 0, "magnetic_order": "ferromagnetic"}, "notes_on_the_results": {"notes": ["Relaxing forms new Ni–F bonds of 2.02 Å in place of severed ones.", "It moves Ni atoms by up to 2.1 Å, so the values are of a face that has rearranged, and may no longer end as it was cut."]}, "run_times": {"this_property": ["The learned potential PET-OMat, first guess at the structure, which DFT may not use (8 atoms): 11 s on 4 vCPUs (AMD EPYC).", "The learned potential PET-OMat, screening and relaxations of candidate slabs, 3 runs (at most 96 atoms): from 63 s (1 face) to 9.3 min (14 faces) on 16 vCPUs, summing to 12 min.", "r²SCAN+U relaxation in a fixed cell, 6 runs (spin-polarised, cell with vacuum): from 28 s (24 atoms, 16 k-points, 7 steps) to 3.3 min (80 atoms, 8 k-points, 4 steps) on 16 vCPUs, summing to 8.6 min.", "r²SCAN+U single point, 10 runs (spin-polarised): from 15 s (16 atoms, 90 k-points) to 1.7 min (80 atoms, 15 k-points, cell with vacuum) on 16 vCPUs (AMD EPYC), summing to 7.6 min.", "r²SCAN+U single point, 2 runs (spin-polarised): 17 s (8 atoms, 140 k-points) and 37 s (16 atoms, 90 k-points) on 4 vCPUs (AMD EPYC).", "r²SCAN+U single point with band energies, 3 runs (spin-polarised, cell with vacuum): from 88 s (40 atoms, 20 k-points, bands at 38 k-points) to 3.3 min (80 atoms, 15 k-points, bands at 22 k-points) on 16 vCPUs (AMD EPYC), summing to 8.0 min.", "r²SCAN+U single point with band energies (8 atoms, 98 k-points, bands at 1 k-point, spin-polarised): 8 s on 4 vCPUs (AMD EPYC).", "HSE06 single point with band energies (8 atoms, 98 k-points, bands at 3 k-points, spin-polarised): 26 s on 16 vCPUs (AMD EPYC).", "HSE06 single point, 3 runs (spin-polarised, cell with vacuum): from 9.1 min (24 atoms, 9 k-points) to 67 min (48 atoms, 6 k-points) on 16 vCPUs (AMD EPYC), summing to 2.0 h.", "Together these used 42 vCPU-hours.", "These runs were for 3 cuts of its faces together."]}}